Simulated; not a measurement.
{"formula": "MoNi3", "space_group": "I4/mmm", "property": "relaxed structure and formation energy", "method": {"name": "r²SCAN", "program": "dft", "known_error": "On alloys and other crystals with few anions or none in our tests, it missed measured formation enthalpies by 0.05 eV per atom and volumes by 1.5% on average. Its competing phases and elements may have used any of our builds. Put on one zero, their energies agreed within 0.13 meV per atom in nine of ten, but about one magnetic run in fifty ended in another state."}, "notes": ["A learned potential took the relaxation's first steps, and DFT finished it. No distortion of lower symmetry was looked for, except any that an order of spins or orbitals brings, so the crystal may be unstable against one.", "The hull is built from a list of measured and predicted phases of these elements, in the same method. Most of those were relaxed by a learned potential and then loosely by DFT, which in a few left the potential's cell as it was.", "In our tests the cohesive energies of 22 transition metals missed by 0.4 eV per atom on average, and a compound carries its elements' errors in proportion.", "The states at the Fermi level are averaged over about 0.1 eV.", "A label such as Ni1 counts that element's sites, in the structure's order.", "The formation energy is relative to bcc Mo and ferromagnetic fcc Ni."], "structure": {"cell": {"a": 3.544, "c": 7.361}, "sites": [["Mo", "2a", 0, 0, 0], ["Ni", "2b", 0, 0, 0.5], ["Ni", "4d", 0, 0.5, 0.25]], "relaxed_in": "r²SCAN", "before_relaxation": {"source": "a calculated one from the Alexandria database", "space_group": "I4/mmm", "cell": {"a": 3.581, "c": 7.454}, "sites": [["Mo", "2a", 0, 0, 0], ["Ni", "2b", 0, 0, 0.5], ["Ni", "4d", 0, 0.5, 0.25]]}}, "values": {"formation_energy_eV_per_atom": -0.026, "energy_above_hull_meV_per_atom": 28, "cohesive_energy_eV_per_atom": 4.92, "band_gap_eV": 0.0, "states_at_fermi_level_per_eV_per_atom": 0.75, "unenhanced_sommerfeld_coefficient_mJ_per_K2_per_mol_of_atoms": 1.78, "density_g_per_cm3": 9.77, "volume_Å3_per_atom": 11.56, "magnetic_order": "none", "dimensions_of_bonding": 3, "is_polar": false, "nearest_neighbours_Å": {"Mo–Ni": 2.51, "Ni–Ni": 2.51}, "neighbours": {"Mo": "12 Ni (4 at 2.51 and 8 at 2.55 Å) [cuboctahedron]", "Ni1": "4 Mo at 2.51 Å and 8 Ni at 2.55 Å [cuboctahedron]", "Ni2": "8 Ni (4 at 2.51 and 4 at 2.55 Å) and 4 Mo at 2.55 Å [cuboctahedron]"}, "shortest_distances_of_other_pairs_Å": {"Mo–Mo": 3.54}, "lowest_mixture_of_other_formulas": [{"formula": "MoNi4", "space_group": "I4/m", "share_of_atoms": 0.625, "formation_energy_eV_per_atom": -0.038, "structure_is_from": "the Materials Project"}, {"formula": "MoNi2", "space_group": "Immm", "share_of_atoms": 0.375, "formation_energy_eV_per_atom": -0.042, "structure_is_from": "the Materials Project"}], "energy_above_that_mixture_meV_per_atom": 13}, "measured": ["Measured on Ni3Mo (Pmmn): volume 11.90 Å³/atom (diffraction)."], "notes_on_the_results": {"notes": ["The crystal lies 28 meV per atom above another structure of this formula, a measured one (COD 1522820) in space group Pmmn. That structure has a formation energy of −0.054 eV per atom and 11.5 Å³ per atom, and is listed with 8 atoms in its primitive cell. On its own mesh of k-points, that structure's gap is zero in r²SCAN.", "The relaxed crystal is itself among the listed phases, one built by analogy.", "No lower state came from starting with parallel or opposed spins."]}, "run_times": {"relaxation_and_ground_state": ["The learned potential PET-OMat, first guess at the structure, which DFT may not use (4 atoms): 7 s on 4 vCPUs (AMD EPYC).", "r²SCAN single point, 15 runs: from 5 s (4 atoms, 800 k-points, light settings) to 23 s (8 atoms, 432 k-points, spin-polarised, light settings) on 4 vCPUs (Intel Xeon), summing to 2.5 min.", "r²SCAN single point (8 atoms, 500 k-points, spin-polarised, light settings): 10 s on 16 vCPUs (Intel Xeon).", "r²SCAN relaxation (4 atoms, 864 k-points, 6 steps): 11 s on 4 vCPUs (Intel Xeon).", "r²SCAN relaxation (4 atoms, 4,800 k-points, 4 steps): 10 s on 16 vCPUs (Intel Xeon).", "r²SCAN single point with band energies (4 atoms, 972 k-points, bands at 392 k-points): 11 s on 4 vCPUs (Intel Xeon).", "Together these used 17 vCPU-minutes."]}}